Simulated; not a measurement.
{"formula": "HfTiO4", "space_group": "P1", "property": "piezoelectric response", "method": {"name": "r²SCAN, from the Berry phases and stresses of strained cells, the Born charges and the vibrations at Γ, at 0 K", "program": "dft", "known_error": "In our tests of r²SCAN on three crystals like wurtzite, d₃₃ was 2 to 20% from the measured one, and a soft crystal's coefficients, or those whose electrons' and atoms' parts largely cancel, can be much further off."}, "notes": ["The coefficients are the independent ones of one domain, in Voigt's notation, with x along a and y in the plane of a and b. e is for a held strain, and d for a free crystal. Both change sign in the inverted crystal.", "The values leave out spin–orbit coupling.", "The remaining notes are on the crystal's structure and ground state.", "In a wide-gap oxide of Ti, V, Nb, Ta, Mo or W, the gap in r²SCAN is typically 0 to 15% below the measured edge of absorption, by our tests."], "values": {"largest_longitudinal_e_C_per_m2": 1.76, "largest_longitudinal_d_pC_per_N": 9.8, "largest_shear_d_pC_per_N": 20.4, "size_of_hydrostatic_d_pC_per_N": 5.5, "largest_longitudinal_g_mV_m_per_N": 33.4, "largest_thickness_coupling_k2_percent": 3.9, "largest_shear_thickness_coupling_k2_percent": 5.8, "largest_clamped_film_e31f_C_per_m2": 1.12, "largest_harvesting_figure_GPa": 4.2, "e_C_per_m2": {"e11": -0.1, "e12": -0.4, "e13": 0.04, "e14": 0.1, "e15": -0.08, "e16": 1.26, "e21": 0.52, "e22": 1.15, "e23": 0.67, "e24": 0.01, "e25": -0.03, "e26": -0.12, "e31": -0.08, "e32": 0.02, "e33": -0.05, "e34": 0.84, "e35": 0.1, "e36": -0.01}, "d_pC_per_N": {"d11": 0.3, "d12": -2.2, "d13": 0.5, "d14": 5.4, "d15": -1.0, "d16": 17.5, "d21": -2.2, "d22": 5.8, "d23": 1.7, "d24": 0.8, "d25": 1.4, "d26": -1.6, "d31": -1.2, "d32": 1.5, "d33": 0.3, "d34": 14.7, "d35": 1.5, "d36": 2.6}}, "structure": {"cell": {"a": 4.753, "b": 5.609, "c": 10.083, "alpha": 90.34, "beta": 91.18, "gamma": 90.11}, "sites": [["Hf", "1a", 0, 0, 0], ["Hf", "1a", 0.004, 0.0089, 0.4955], ["Hf", "1a", 0.0099, 0.3785, 0.7545], ["Hf", "1a", 0.5113, 0.5134, 0.4921], ["Ti", "1a", 0.0044, 0.3795, 0.2435], ["Ti", "1a", 0.5012, 0.8626, 0.7501], ["Ti", "1a", 0.5002, 0.8772, 0.2459], ["Ti", "1a", 0.5044, 0.515, 1.0023], ["O", "1a", 0.2124, 0.3056, 0.4047], ["O", "1a", 0.2282, 0.075, 0.1707], ["O", "1a", 0.2414, 0.2994, 0.9241], ["O", "1a", 0.2514, 0.0775, 0.6676], ["O", "1a", 0.2629, 0.5744, 0.1598], ["O", "1a", 0.2825, 0.5877, 0.659], ["O", "1a", 0.2755, 0.7895, 0.9046], ["O", "1a", 0.297, 0.8061, 0.4044], ["O", "1a", 0.7012, 0.8023, 0.0878], ["O", "1a", 0.7207, 0.5807, 0.8464], ["O", "1a", 0.7338, 0.7962, 0.5942], ["O", "1a", 0.7528, 0.5846, 0.327], ["O", "1a", 0.7567, 0.082, 0.3271], ["O", "1a", 0.77, 0.0725, 0.8292], ["O", "1a", 0.7727, 0.3116, 0.0832], ["O", "1a", 0.7896, 0.2965, 0.5833]], "relaxed_in": "r²SCAN", "starting_structure": "a calculated one from the Materials Project"}, "ground_state": {"method": "r²SCAN", "program": "dft", "energy_above_hull_meV_per_atom": 29, "magnetic_order": "none"}, "notes_on_the_results": {"notes": ["Elastic constants, with the atoms free and no field: C₁₁ = 333, C₁₂ = 167, C₁₃ = 177, C₂₂ = 247, C₂₃ = 89.8, C₃₃ = 336, C₄₄ = 60.8, C₅₅ = 110 and C₆₆ = 76.7 GPa, among others.", "The longitudinal e is largest in size along (x, y, z) = (−0.67, 0.74, −0.07), at +1.76 C/m². Of that, −0.03 comes from the electrons with the atoms held, and +1.79 from the atoms' shifts.", "A plate's most nearly longitudinal thickness vibration has a coupling k² of up to 3.9%, with the plate's normal along (x, y, z) = (−0.48, 0.87, −0.11). Along it, the static permittivity with the cell held is 27.8, and the stiffness against stretching is 265 GPa. A shear thickness vibration's k² is up to 5.8%, with the normal along (x, y, z) = (0.94, −0.05, 0.33). Its motion is along (x, y, z) = (0.05, 1.00, −0.03), with an e of 1.26 C/m² in size and a stiffness at zero field of 66.3 GPa. The static permittivity along that normal is 43.9.", "In a film that its substrate holds in the plane, the transverse coefficient e₃₁,f, which is the charge on its faces for a stretch in the plane, is up to 1.12 C/m² in size, with the film's normal along (x, y, z) = (0.64, −0.70, 0.31). With that normal, e₃₁,f is +1.12 C/m² for a stretch along (x, y, z) = (0.74, 0.67, 0.00), against +0.33 for one across that. Of the +1.12, −0.01 comes from the electrons with the atoms held, and +1.13 from the atoms' shifts, to which the vibration at 113 cm⁻¹ (73% Hf, 14% Ti and 13% O, by kinetic energy) gives +0.69. The harvesting figure e₃₁,f²/ε is up to 4.2 GPa, with the normal along (x, y, z) = (−0.62, 0.77, −0.15), where e₃₁,f is 1.10 C/m² in size and the film's relative permittivity is 32.5.", "In size, the largest longitudinal d is 9.8 pC/N, along (x, y, z) = (0.60, −0.70, 0.39). The largest voltage coefficient g of a plate with electrodes on its faces, which is d over the free crystal's permittivity, both along its normal, is 33.4 mV m/N, along (x, y, z) = (−0.46, 0.87, −0.17). The largest shear coefficient of any cut is 20.4 pC/N in size, with the field along (x, y, z) = (0.81, 0.00, 0.58), and the shear in a plane that contains the field. The hydrostatic coefficient, which is the polarisation that an equal pressure on all sides gives, is 5.5 pC/N in size."]}, "run_times": {"this_property": ["r²SCAN DFPT Γ-point phonons, permittivity and Born charges with their ground state (24 atoms, 32 k-points, further k-points of its own for the field's response): 2.0 min on 16 vCPUs (AMD EPYC).", "r²SCAN single point with Berry-phase polarisation, 13 runs (24 atoms, 90 k-points): 17 to 28 s each on 16 vCPUs (AMD EPYC), summing to 4.7 min.", "Together these used 1.8 vCPU-hours."]}}